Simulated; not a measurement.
{"film": "amorphous In–Ga–Zn oxide (In:Ga:Zn = 2:1:3)", "defect": "one added H", "method": "Plane-wave PAW DFT in VASP 6.6.1, with the potentials In_d, Ga_d_GW, Zn, O and H, at 450 eV, in a periodic amorphous cell of about 72 metal atoms, made self-consistent at the one k-point (¼, ¼, ¼). Each run begins with a rough one in PBEsol, which in a charged cell gives a BRMIX warning, as it starts from neutral atoms. Every run is a single point at a structure that r²SCAN relaxed in our DFT code, in a cell that a learned potential had quenched. A defect's structure is a minimum from a search about one site. It needn't be the lowest there, nor its charge the stable one. The cell has one defect for about 100 O, and a uniform background cancels any charge. Its O are matched to the perfect film's by the least movement, which also names any vacant site, and a distance from the defect is from the nearest of that site and its H. The O K edge is the absorption of X-rays by one O's 1s electron, in the dipole approximation, as the mean of three polarisations. The cell is made self-consistent, without spin, with a whole 1s electron or half of one taken from that O and from the cell, in the meta-GGA r²SCAN or LAK. With that density held, the empty levels are found at four special k-points. A line's energy is its level, plus the cost in total energy of the whole hole in the same functional, plus one constant for each method, which puts crystalline ZnO's highest peak at 537.6 eV, the median of seven published spectra, which span 1.1 eV. Lines are Gaussians, 1 eV wide at half height, and there are no vibrations or excitations of a second electron. Everything is for 528 to 548 eV. The edge is where the cross-section first reaches 0.25 Mb, the mean energy is weighted by it, and a peak is a maximum that stands out by 3% of the highest. An initial-state shift is the depth of r²SCAN's 1s level with no hole, less the mean in the perfect cell. For that, the levels of the half of the atoms that lie furthest from the defect are aligned with the perfect cell's. The O is the hydroxyl's, or at a vacancy the one within 4 Å whose level the vacancy changes most, up or down. It's compared with the O at the same site of the perfect film. A film's spectrum would be the mean over all its O. The initial-state shifts aren't corrected for the charged defect's periodic images or background. In, Ga and Zn count as bonded to O within 2.65, 2.35 and 2.5 Å, and to H within 2.45, 2.2 and 2.25, and H to O within 1.3.", "film's_making": "The film is modelled by 7 cubic, periodic and stoichiometric cells of 162 atoms, with no surface and no hydrogen of their own. A learned potential cooled each from a melt, at 10 K/ps from 1,900 to 700 K, at no pressure. 3 more of this film's cells were dropped for beginning to crystallise. r²SCAN relaxed the cells to zero pressure, though a cube keeps a shear stress of about 1 GPa, and aged them: it put a vacancy (neutral, and +2) or a proton at each O, or a hydride beside each metal atom, relaxed, undid that and relaxed again, and kept any form that was over 0.04 eV lower with no O–O or metal–metal bond. A wider search can still find lower ones. A sputtered or ALD film isn't made so, and its structure may differ.", "known_errors": "At three sites in r²SCAN with a whole hole, a 3×3×3 mesh in place of the four k-points changed the cross-section by 1% on average, and moved the edge and peaks by at most 0.1 eV, though a faint peak can come or go. No larger cell was tried, and no second code has repeated a spectrum.", "lab_check": "Six measured peaks of crystalline β-Ga₂O₃, In₂O₃ and Mg(OH)₂ were compared with our nearest ones. On the scale that we had fixed beforehand, from the highest peaks of ZnO and MgO, r²SCAN's with a whole hole were 1.0 eV off on average, or 30% of the peaks' spacing, which misses our bar of 15%. That matched different peaks of MgO, so after seeing the spectra we set the scale here on ZnO alone. On it the miss is 0.5 eV (15%) with a whole hole in either functional, which is no fresh test. Half a hole does as well on the oxides, but gives no separate first peak in the hydroxide. The heights weren't checked, and we found no measured spectrum of a film like these or of a defect.", "series": "O K edges: added H atoms in amorphous In–Ga–Zn oxide (In:Ga:Zn = 2:1:3)", "cell": {"name": "cell 1, site 152", "atoms_with_no_defect": "In24 Ga12 Zn36 O90", "side_Å": 12.56, "film's_density_g/cm³": 6.06}, "charge": "+1", "hydrogen_is": "a hydroxyl", "atoms_within_4_Å_of_the_defect_or_described_below,_by_their_numbers_in_this_cell,_xyz_in_Å": "H 162: 0.00 0.00 0.00; O 129: -0.50 -0.77 0.33; O 111: 0.19 1.02 -1.47; Zn 39: 1.00 2.10 -0.04; In 23: -0.86 -1.23 -1.80; Zn 56: -2.16 0.00 1.15; Ga 25: 0.22 -1.58 2.24; O 90: 1.93 -1.47 1.40; O 152: 1.23 -1.51 -2.15; Zn 61: 2.36 -1.76 -0.51; O 135: 2.70 1.44 0.70; Zn 52: 1.34 0.32 -2.88; O 76: -1.35 -0.81 2.84; O 132: -2.84 1.59 0.42; Ga 27: 2.64 0.15 1.97; O 73: 0.18 3.02 1.44; O 116: -2.90 -0.76 -1.83; O 138: 1.40 0.53 3.28; Zn 58: -2.75 1.82 -1.58; O 136: -0.69 -3.23 1.81; Zn 43: -1.71 3.25 0.85; O 102: -0.62 -3.38 -1.63; In 16: -0.06 2.88 -2.67; O 81: -1.59 3.45 -1.04; Zn 57: 0.46 2.25 3.23", "about_this_form": ["A wider search in r²SCAN has since found a lower form at this site and charge."], "O": "atom 129", "is": "a hydroxyl's O", "neighbours_(and_how_many_O_each_metal_has)": "Zn at 2.01 Å (4 O), Ga at 2.19 Å (5 O), In at 2.21 Å (6 O); H at 0.980 Å", "from_the_defect_Å": 0.98, "in_the_perfect_film": "Ga at 1.92 Å (5 O), Zn at 1.94 Å (4 O), In at 2.10 Å (6 O)", "moved_from_there_Å": 0.29, "initial-state_shift_in_r²SCAN_eV": 0.98, "of_which_the_change_from_the_perfect_film_eV": 1.5, "absorption_in_the_perfect_film": {"cross-section_in_Mb_at_every_0.5_eV_from_528_eV": {"r²SCAN, whole hole": "0.00 0.00 0.00 0.00 0.01 0.03 0.09 0.19 0.33 0.49 0.64 0.81 1.05 1.16 0.94 0.69 0.61 0.59 0.62 0.61 0.58 0.57 0.57 0.60 0.68 0.67 0.53 0.41 0.37 0.40 0.48 0.48 0.42 0.37 0.33 0.30 0.31 0.33 0.36 0.41 0.43", "r²SCAN, half a hole": "0.00 0.00 0.00 0.01 0.03 0.07 0.14 0.23 0.34 0.47 0.58 0.76 1.02 1.18 1.07 0.89 0.78 0.75 0.74 0.71 0.66 0.64 0.66 0.72 0.84 0.86 0.71 0.52 0.47 0.54 0.59 0.56 0.49 0.42 0.37 0.36 0.38 0.39 0.42 0.44 0.43", "LAK, whole hole": "0.00 0.00 0.00 0.00 0.01 0.04 0.10 0.21 0.35 0.51 0.66 0.81 1.04 1.12 0.89 0.65 0.58 0.58 0.60 0.57 0.55 0.54 0.55 0.58 0.65 0.65 0.52 0.40 0.36 0.39 0.47 0.47 0.41 0.37 0.32 0.30 0.31 0.33 0.36 0.41 0.43"}, "peaks_in_eV_(and_Mb)": {"r²SCAN, whole hole": "534.4 (1.16), 537.1 (0.63), 540.2 (0.70), 543.2 (0.50)", "r²SCAN, half a hole": "534.5 (1.18), 540.3 (0.88), 543.0 (0.59)", "LAK, whole hole": "534.4 (1.13), 540.3 (0.67), 543.2 (0.48)"}, "edge_eV": {"r²SCAN, whole hole": 531.71, "r²SCAN, half a hole": 531.61, "LAK, whole hole": 531.66}, "mean_energy_eV": {"r²SCAN, whole hole": 538.59, "r²SCAN, half a hole": 538.76, "LAK, whole hole": 538.58}}, "absorption_with_the_defect": {"cross-section_in_Mb_at_every_0.5_eV_from_528_eV": {"r²SCAN, whole hole": "0.00 0.00 0.00 0.00 0.00 0.00 0.00 0.00 0.01 0.05 0.15 0.33 0.57 0.82 0.96 0.94 0.97 0.94 0.78 0.72 0.74 0.78 0.85 0.93 1.02 1.00 0.88 0.81 0.77 0.63 0.49 0.43 0.41 0.43 0.45 0.43 0.40 0.40 0.35 0.28 0.26", "r²SCAN, half a hole": "0.00 0.00 0.00 0.00 0.00 0.00 0.00 0.01 0.02 0.06 0.15 0.27 0.42 0.64 0.78 0.86 0.94 0.89 0.77 0.74 0.74 0.76 0.78 0.89 1.04 1.05 1.04 1.13 1.12 0.94 0.80 0.71 0.65 0.62 0.56 0.53 0.54 0.50 0.41 0.36 0.36", "LAK, whole hole": "0.00 0.00 0.00 0.00 0.00 0.00 0.00 0.00 0.01 0.05 0.14 0.32 0.56 0.80 0.96 0.94 0.94 0.95 0.81 0.71 0.73 0.75 0.82 0.87 0.94 0.97 0.87 0.79 0.76 0.66 0.51 0.43 0.41 0.41 0.44 0.44 0.39 0.38 0.35 0.29 0.26"}, "peaks_in_eV_(and_Mb)": {"r²SCAN, whole hole": "536.2 (0.97), 540.2 (1.03), 545.0 (0.45)", "r²SCAN, half a hole": "536.1 (0.95), 541.7 (1.15)", "LAK, whole hole": "535.1 (0.97), 536.3 (0.96), 540.3 (0.97), 545.2 (0.45)"}, "edge_eV": {"r²SCAN, whole hole": 533.31, "r²SCAN, half a hole": 533.42, "LAK, whole hole": 533.32}, "mean_energy_eV": {"r²SCAN, whole hole": 539.58, "r²SCAN, half a hole": 540.24, "LAK, whole hole": 539.59}}, "change_from_the_perfect_film_eV": {"edge": {"r²SCAN, whole hole": 1.59, "r²SCAN, half a hole": 1.82, "LAK, whole hole": 1.66}, "mean energy": {"r²SCAN, whole hole": 0.99, "r²SCAN, half a hole": 1.48, "LAK, whole hole": 1.01}}, "run_times": ["r²SCAN ground state, with core levels and field gradients, in VASP, 2 runs (162 to 163 atoms): 709 to 735 s each on 16 vCPUs (AMD EPYC).", "r²SCAN single point with a core hole, and its absorption at that density, in VASP, 2 runs (162 to 163 atoms): 1,446 to 2,192 s each on 16 vCPUs (AMD EPYC).", "r²SCAN single point with half a core hole, and its absorption at that density, in VASP, 2 runs (162 to 163 atoms): 1,764 to 1,924 s each on 16 vCPUs (Intel Xeon).", "LAK single point with a core hole, and its absorption at that density, in VASP, 2 runs (162 to 163 atoms): 2,014 to 2,096 s each on 16 vCPUs (Intel Xeon).", "LAK ground state, with core levels and field gradients, in VASP, 2 runs (162 to 163 atoms): 606 to 879 s each on 16 vCPUs (AMD EPYC)."]}